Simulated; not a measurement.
{"formula": "In4SeS3", "space_group": "Pmn2_1", "property": "Seebeck coefficient against doping and temperature", "of": {"carriers": "holes"}, "method": {"name": "Boltzmann equation at a constant relaxation time, on HSE06's bands with spin–orbit coupling, as our own script fitted them to its levels and r²SCAN's", "program": "The DFT code and BoltzTraP2 26.3.1", "known_error": "In our only tests with gaps over 1 eV in r²SCAN, on three oxides and TiCoSb, whose gaps reach 2.2 eV, it fell short of all 14 measured coefficients, typically by a third. Our checks add no k-points between the lines that a note describes, so a value can occasionally be off by several times what they show, above all where many bands cross near an edge, as in a supercell."}, "notes": ["Each mass is that of one parabolic band with as many holes and the same conductivity or Seebeck coefficient.", "The values without an axis are for grains of all orientations side by side.", "While one sign of carrier conducts, the coefficient depends on how the relaxation time changes with energy, and not on its length. The second set of values has scattering in proportion to the density of states, which in doped crystals missed measurements by more, nearly always falling short, and sometimes had the wrong sign.", "The highest power factor is sought among the dopings of 10¹⁷ to 10²¹ per cm³ that give the coefficient the carriers' own sign, and leave the Fermi level within 0.5 eV of the gap.", "Doping only moves the Fermi level in the static crystal's bands, which is crude at 10²¹ per cm³. Phonon drag and polarons are left out, and whether the crystal can be so doped or so heated isn't calculated."], "caution": "The crystal's structure or ground state is in some doubt; see the notes after the results.", "values": {"net_doping_per_cm3": [1e+18, 1e+19, 1e+20, 1e+21], "seebeck_coefficient_microvolt_per_K": {"300 K": [621, 423, 233, 84], "600 K": [710, 511, 315, 128], "900 K": [743, 547, 348, 152]}, "seebeck_coefficient_with_scattering_by_density_of_states_microvolt_per_K": {"300 K": [555, 357, 167, 26], "600 K": [649, 451, 255, 82], "900 K": [674, 504, 307, 122]}, "seebeck_coefficient_by_axis_microvolt_per_K": {"a": {"300 K": [616, 418, 226, 71], "600 K": [697, 499, 302, 114], "900 K": [730, 534, 336, 138]}, "b": {"300 K": [632, 434, 243, 88], "600 K": [717, 519, 322, 132], "900 K": [750, 553, 355, 158]}, "c": {"300 K": [608, 411, 226, 114], "600 K": [726, 528, 333, 151], "900 K": [759, 563, 365, 167]}}, "conductivity_over_relaxation_time_1e18_per_ohm_m_s": {"300 K": [0.024, 0.24, 2.3, 17], "600 K": [0.017, 0.17, 1.6, 13], "900 K": [0.013, 0.13, 1.2, 10]}, "conductivity_over_relaxation_time_by_axis_1e18_per_ohm_m_s": {"a": {"300 K": [0.034, 0.34, 3.3, 22], "600 K": [0.022, 0.22, 2.2, 16], "900 K": [0.016, 0.16, 1.5, 12]}, "b": {"300 K": [0.028, 0.28, 2.7, 22], "600 K": [0.021, 0.21, 2.1, 17], "900 K": [0.016, 0.16, 1.6, 14]}, "c": {"300 K": [0.0098, 0.097, 0.89, 6.9], "600 K": [0.0071, 0.071, 0.69, 6.1], "900 K": [0.0058, 0.057, 0.57, 5.1]}}, "undoped_seebeck_coefficient_microvolt_per_K": {"900 K": -552}, "undoped_seebeck_coefficient_with_scattering_by_density_of_states_microvolt_per_K": {"900 K": -831}, "undoped_seebeck_coefficient_by_axis_microvolt_per_K": {"a": {"900 K": -617}, "b": {"900 K": -473}, "c": {"900 K": -519}}, "undoped_conductivity_over_relaxation_time_1e18_per_ohm_m_s": {"900 K": 0.001}, "undoped_conductivity_over_relaxation_time_by_axis_1e18_per_ohm_m_s": {"a": {"900 K": 0.0015}, "b": {"900 K": 0.0011}, "c": {"900 K": 0.00045}}, "undoped_carriers_of_each_sign_per_cm3": {"900 K": 1.5e+16}, "fermi_level_below_the_valence_band_top_eV": {"300 K": [-0.12, -0.06, 0.0, 0.1], "600 K": [-0.31, -0.19, -0.07, 0.08], "900 K": [-0.52, -0.34, -0.16, 0.04]}, "conductivity_mass_in_electron_masses": {"300 K": [1.2, 1.2, 1.2, 1.7], "600 K": [1.7, 1.7, 1.7, 2.1], "900 K": [2.2, 2.2, 2.3, 2.7]}, "seebeck_mass_in_electron_masses": {"300 K": [2.7, 2.7, 2.7, 2.9], "600 K": [2.7, 2.7, 2.7, 2.4], "900 K": [2.3, 2.3, 2.3, 2.1]}, "highest_power_factor_over_relaxation_time_1e10_W_per_m_K2_s": {"300 K": 15, "600 K": 25, "900 K": 26}, "doping_at_that_power_factor_per_cm3": {"300 K": 4e+20, "600 K": 5e+20, "900 K": 6e+20}, "seebeck_coefficient_at_that_power_factor_microvolt_per_K": {"300 K": 143, "600 K": 179, "900 K": 194}, "gap_of_these_bands_eV": 1.48}, "structure": {"cell": {"a": 7.869, "b": 9.598, "c": 6.394}, "sites": [["In", "2a", 0, 0.1213, 0], ["In", "2a", 0, 0.8678, 0.4901], ["In", "4b", 0.2256, 0.3443, 0.4647], ["Se", "2a", 0, 0.8606, 0.8985], ["S", "2a", 0, 0.1163, 0.3907], ["S", "4b", 0.2443, 0.2649, 0.8924]], "relaxed_in": "r²SCAN+rVV10", "starting_structure": "a calculated one from the Alexandria database"}, "ground_state": {"method": "r²SCAN+rVV10", "program": "dft", "energy_above_hull_meV_per_atom": 143, "magnetic_order": "none"}, "notes_on_the_results": {"notes": ["The bands are r²SCAN's, corrected by a fit to HSE06's own levels at 36 k-points. Near the edges the fit misses a point that is left out of it by about 4 meV, on average.", "The bands have a gap of 1.48 eV, against a gap of 1.11 eV in r²SCAN with spin–orbit coupling.", "Within 0.3 eV of their top, the valence bands have maxima at the zone-boundary point k = (0, 0, 0.5) (one valley, shared by 2 bands), at Γ (one valley), at the zone-boundary point k = (0.5, 0.5, 0.5) (one valley, 0.08 eV lower), at Γ (one valley, 0.08 eV lower) and further off at other points. Here k is in the reciprocal axes of the conventional cell. Valleys with a barrier of under 15 meV between them count as one. Where two bands cross, the interpolation can make the crossing look like a valley.", "The sums count the calculated bands' states within 1.2 eV of the band edges, with BoltzTraP2's limit on the Fermi function's argument (fd._FD_XMAX) set to 60. For the second set, our script finds the mean squared velocity at each energy in bins of 0.005 meV, on up to eight randomly shifted k-meshes.", "BoltzTraP2 interpolated the bands from 711 k-points that symmetry leaves distinct, and misses further points near the edges by about 1 meV. The crystal's lattice planes lie up to 9.6 Å apart, so each k-point near a band edge was put on a line of 16 across the zone, at right angles to those planes. As a check, the sums were repeated with lines of half as many, and with a Fourier series that is smoother from one line to the next, each time with other random shifts. That changes the given tables of Seebeck coefficients and conductivities by 2% or less, with a coefficient's size taken as at least 86 μV/K and at most 500.", "At 900 K and light doping, the undoped crystal's own electrons and holes shrink the second set's values. Those values then hang on the gap.", "The undoped values hang on the gap, and the coefficient above all on the assumption that electrons and holes have the same relaxation time. At 900 K they hold only for a perfect crystal, since a real one's defects can outnumber so few carriers. At 300 and 600 K so few carriers cross the gap that they aren't given.", "The remaining notes are on the crystal's structure and ground state.", "At its size, the gap in r²SCAN+rVV10 is typically 20 to 40% too narrow, by our tests, and can be under half the real one."]}, "run_times": {"this_property": ["r²SCAN single point, 2 runs (16 atoms): 19 s (24 k-points) and 37 s (80 k-points) on 4 vCPUs.", "r²SCAN single point with band energies, 2 runs (16 atoms, 24 k-points): 25 s (bands at 20 k-points) and 65 s (bands at 57 k-points) on 4 vCPUs.", "r²SCAN+SOC single point with band energies, 14 runs (16 atoms, 24 k-points): from 23 s (bands at 6 k-points) to 4.9 min (bands at 84 k-points) on 16 vCPUs, summing to 29 min.", "Gaussian-process model of a hybrid's correction to the bands, 3 runs: 2 s each on 4 vCPUs (Intel Xeon), summing to 6 s.", "HSE06+SOC single point with band energies, 4 runs (16 atoms, 12 k-points, light settings): from 2.5 min (bands at 6 k-points) to 4.2 min (bands at 9 k-points) on 32 vCPUs (AMD EPYC), summing to 14 min.", "BoltzTraP2, band interpolation and Boltzmann transport, 3 runs (16 atoms, 20 bands): from 8 s (377 irreducible k-points) to 14 s (711 irreducible k-points) on 4 vCPUs (AMD EPYC), summing to 34 s.", "BoltzTraP2, band interpolation and search for valleys (16 atoms, 20 bands, 214 irreducible k-points): 2 s on 4 vCPUs (AMD EPYC).", "Together these used 15 vCPU-hours."]}}